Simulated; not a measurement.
{"formula": "Ba6Cu2N", "space_group": "P2_1/c", "property": "electric field gradients and quadrupole couplings", "method": {"name": "r²SCAN", "program": "dft", "known_error": "In our tests on 74 crystals, 83 quadrupole couplings of various elements lay typically 10% from the measured ones, and within 25% four times in five, though small ones can be far off."}, "notes": ["The gradients are for atoms at rest. Vzz is the tensor's principal value of largest size. A coupling is the size of eQVzz/h, for the isotope's tabulated quadrupole moment Q (Stone, IAEA, INDC(NDS)-0833, 2021). A site's number counts its element's sites in the structure's order."], "caution": "Some of these results are doubtful; see the notes after them.", "structure": {"cell": {"a": 7.651, "b": 8.388, "c": 13.496, "beta": 125.04}, "sites": [["Ba", "4e", 0.1137, 0.0361, 0.2322], ["Ba", "4e", 0.209, 0.7066, 0.0579], ["Ba", "4e", 0.3634, 0.1559, 0.0656], ["Cu", "4e", 0.289, 0.1057, 0.746], ["N", "2a", 0, 0, 0]], "relaxed_in": "r²SCAN", "starting_structure": "a guess, made by putting other elements into a known structure and scaling its cell"}, "values": {"sites": {"Ba1": {"Vzz_1e21_V_per_m2": -13.0, "asymmetry": 0.46, "isotope": "137Ba", "quadrupole_coupling_size_MHz": 74.2, "highest_NQR_line_MHz": 38.4}, "Ba2": {"Vzz_1e21_V_per_m2": -15.3, "asymmetry": 0.55, "isotope": "137Ba", "quadrupole_coupling_size_MHz": 87.1, "highest_NQR_line_MHz": 45.7}, "Ba3": {"Vzz_1e21_V_per_m2": -14.1, "asymmetry": 0.3, "isotope": "137Ba", "quadrupole_coupling_size_MHz": 80.2, "highest_NQR_line_MHz": 40.7}, "Cu": {"Vzz_1e21_V_per_m2": 3.7, "asymmetry": 0.34, "Vzz_axis": "at 14° to its shortest bond (to Ba)", "isotope": "63Cu", "quadrupole_coupling_size_MHz": 19.7, "highest_NQR_line_MHz": 10.0}, "N": {"Vzz_1e21_V_per_m2": -0.54, "asymmetry": 0.68, "isotope": "14N", "quadrupole_coupling_size_MHz": 0.267, "highest_NQR_line_MHz": 0.246}}}, "ground_state": {"method": "r²SCAN", "program": "dft", "energy_above_hull_meV_per_atom": 81, "magnetic_order": "none"}, "notes_on_the_results": {"notes": ["By Löwdin's projections, Cu's d orbitals hold 9.79 electrons, and dxy + dx²−y² − (dxz + dyz)/2 − dz² is +0.01, with z along the axis of Vzz. These counts move charge from anions to cations, so they compare only between sites with like neighbours, and to about 0.03 electron. A positive imbalance makes Vzz more positive, but uneven p orbitals, which aren't counted, often outweigh it.", "At Ba1, Ba2, Ba3 and N, a coarser mesh of k-points may change the gradient by up to a quarter, or by 0.04 × 10²¹ V/m² where it is small."]}, "run_times": {"this_property": ["r²SCAN single point with electric field gradients, 2 runs (18 atoms): 81 s (140 k-points) and 2.2 min (294 k-points) on 16 vCPUs (Intel Xeon).", "r²SCAN single point (18 atoms, 140 k-points): 42 s on 16 vCPUs (AMD EPYC).", "Together these used 68 vCPU-minutes."]}}